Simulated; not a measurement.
{"material": "amorphous SiO₂/largely crystalline HfO₂ with an oxide layer of 75% Ba and 25% Eu", "family": "dipole layers between amorphous silica and largely crystalline hafnia", "design": {"dopant": "Eu", "codopant": "Ba", "share": 75}, "added_cations_1e14_per_cm2": {"Ba": 5.44, "Eu": 1.81}, "method": "Learned potentials made this structure. NEP89 quenched the two films, and PET-MAD relaxed them, and then, with every mass set to 25 u, melted the middle of the stack at 5000 K, held it at 3200 K for 4.5 ps, cooled it to 1400 K in 9 ps and then to 100 K, and relaxed it. r²SCAN in VASP at 420 eV (PAW, Γ point, dipole correction) then relaxed it for up to 12 steps, towards 0.12 eV/Å. Atoms tagged 0 stayed where the potentials put them, and those tagged 2 moved as one body. A threshold shift is the vacuum step of a blank, which is the same stack with a layer of HfO₂, less this stack's. The learned potential is poor for open 4f shells, so it melted Y in place of Eu, and only the DFT relaxation tells the two apart. There Eu is trivalent, with its 4f electrons held in the core, so their levels are left out of the gap. Our DFT code has no PAW file of Eu, Gd or Yb with 4f in the core, so VASP calculated these cells. The undoped ones are our DFT code's.", "check_against_measurements": "This method missed its check: for six elements, differences between mean shifts were 0.32 V off, where 0.25 was allowed and predicting no change gives 0.44. That supports a large change's direction, and not its size. The other quantities are unchecked. No measured shift was compared for Ba. No measured shift was compared for Eu.", "limits": "There is no silicon channel, gate metal or fixed charge, and the layer was put at the interface by hand. The potentials have no explicit long-range electrostatics. PET-MAD's energies favour large dipoles more than r²SCAN's do, so it probably exaggerates differences between layers. The slab's free faces can set its gap. The melt's height is fixed by an assumed volume for each oxide, which the added thickness mostly repeats.", "note": "This is one small glass. Its step scatters from glass to glass by 0.6 to 1.2 V, depending on the layer, so only the mean of many is a prediction. A state's shares are of its weight inside VASP's PAW spheres, and another division would give other shares.", "zero_of_the_shifts": "The blank only adds HfO₂ to HfO₂, which should shift nothing, yet its vacuum step lies 0.26 ± 0.05 V from that of the stack with no layer, for an unknown cause. So the zero of these shifts is unsure by about that much, and those from the blank were mostly more negative than the measured ones.", "threshold_shift_of_all_cells_V": {"mean": -1.198, "standard_error": 0.086, "cells": 127, "mean_from_the_stack_with_no_layer": -0.934}, "r2SCAN": {"vacuum_step_hafnia_less_silica_eV": -0.662, "slab_gap_eV": 3.857, "highest_filled_state_shares": {"Si": 0.0, "O": 0.91, "Hf": 0.01, "Ba": 0.02, "Eu": 0.05}, "lowest_empty_state_shares": {"Si": 0.0, "O": 0.2, "Hf": 0.79, "Ba": 0.0, "Eu": 0.0}, "threshold_shift_V": -0.882, "largest_force_left_eV_per_angstrom": 0.128, "dopants": {"Ba": {"effective_coordination_number": 5.23, "oxygen_bond_angstrom": 2.693, "share_of_its_oxygens_on_Si": 0.52, "share_of_its_oxygens_on_Hf": 0.52}, "Eu": {"effective_coordination_number": 5.24, "oxygen_bond_angstrom": 2.289, "share_of_its_oxygens_on_Si": 0.73, "share_of_its_oxygens_on_Hf": 0.27}}, "Si_O_Si_bridges": 41, "oxygens_on_one_Si": 13, "O_O_bonds": 0}, "structure_from_the_learned_potentials": {"cell_angstrom": [10.5, 10.5, 30.0], "elements": "Si O Si Si Si O O O O Si O O Si O O O O O Si O O Si O O Si Si O Si O Si O O O O Si O O Si O Si O O O Si Si O Si Si Si O Si O O O Si O O O O O O O O Si O O O O O Si O O Hf O Hf O O O O O O Hf O O O Hf Hf O Hf O O Hf Hf Hf O O Hf O Hf O O Hf Hf Hf O Hf O O O Hf O O Hf Hf Hf O O O O O O Hf O O Hf O O O O O O O O O O Hf O O Hf Hf O O O O Ba Ba O Eu O Eu Ba O Ba O Ba Ba O O O O O", "tags": "00001001110001000001110011011001110110111000011011000011100110111100100022121212221221212222211121112112212222112212212112211122222111111211111111111111111111111", "positions_angstrom": [[8.664, 9.329, 6.475], [10.185, 8.838, 6.414], [7.684, 6.596, 6.328], [7.259, 2.282, 8.754], [9.233, 8.181, 11.276], [2.057, 10.131, 6.396], [5.978, 1.662, 7.96], [2.404, 5.883, 11.501], [3.018, 8.894, 12.731], [2.755, 2.384, 9.38], [9.453, 3.037, 5.481], [3.985, 9.291, 7.871], [4.941, 5.082, 6.501], [0.175, 0.821, 9.279], [10.035, 4.465, 7.73], [1.264, 8.725, 8.46], [8.048, 9.364, 7.995], [1.68, 3.224, 8.528], [7.469, 8.053, 8.795], [9.224, 0.297, 15.386], [3.679, 7.316, 9.852], [1.568, 2.704, 15.098], [6.226, 5.941, 5.985], [8.746, 0.332, 5.865], [5.214, 4.291, 9.375], [3.915, 6.355, 11.17], [8.416, 2.32, 7.639], [9.435, 0.786, 10.41], [4.206, 3.068, 9.379], [5.539, 1.998, 6.415], [4.389, 0.881, 6.144], [1.339, 6.37, 16.901], [9.87, 9.473, 10.336], [7.96, 1.284, 9.876], [3.386, 0.126, 7.186], [2.334, 2.314, 10.959], [0.4, 4.924, 10.124], [2.026, 5.938, 6.349], [8.817, 8.755, 12.667], [3.418, 9.85, 11.542], [6.744, 3.662, 9.433], [6.88, 1.986, 5.492], [7.811, 8.13, 5.727], [4.512, 8.522, 9.173], [0.859, 4.606, 8.644], [9.586, 1.056, 11.929], [3.122, 2.198, 12.439], [1.22, 8.806, 6.838], [0.783, 5.747, 11.469], [4.973, 5.172, 10.678], [9.922, 4.499, 6.102], [8.8, 5.603, 5.706], [1.813, 5.718, 7.95], [5.887, 7.891, 8.654], [1.542, 7.76, 16.086], [4.182, 3.274, 12.854], [3.891, 0.757, 12.203], [4.932, 5.23, 8.105], [3.539, 5.602, 5.883], [2.006, 9.969, 10.674], [2.139, 4.193, 15.12], [0.9, 5.006, 5.585], [4.627, 9.552, 10.455], [0.857, 9.833, 9.584], [7.948, 7.856, 10.32], [0.011, 7.2, 11.239], [4.967, 3.49, 6.191], [1.839, 7.519, 6.096], [0.468, 8.899, 16.562], [8.409, 1.913, 6.068], [7.998, 6.759, 7.943], [3.024, 1.074, 8.429], [6.169, 5.228, 22.993], [7.281, 3.479, 22.702], [4.338, 10.366, 20.296], [10.002, 10.476, 22.505], [3.893, 5.569, 19.597], [7.612, 1.73, 24.516], [0.404, 3.446, 18.522], [4.803, 1.726, 24.468], [10.001, 3.472, 22.501], [3.505, 10.476, 24.091], [9.203, 8.704, 19.173], [2.033, 10.475, 22.699], [7.282, 10.481, 22.703], [9.258, 9.705, 17.151], [0.917, 1.726, 22.982], [8.027, 8.273, 16.627], [0.919, 8.726, 22.984], [2.361, 8.727, 24.514], [2.36, 1.728, 24.508], [8.757, 3.476, 24.089], [0.919, 5.225, 22.983], [10.187, 3.716, 20.328], [5.829, 3.386, 18.775], [7.281, 2.388, 14.571], [6.17, 8.73, 22.991], [5.548, 6.229, 15.411], [8.187, 7.538, 20.337], [6.438, 8.537, 20.927], [4.753, 10.479, 22.508], [5.057, 6.985, 20.374], [7.398, 6.476, 16.084], [8.756, 10.478, 24.091], [7.614, 5.227, 24.519], [1.59, 1.85, 18.46], [10.055, 1.727, 24.461], [4.803, 5.227, 24.467], [2.031, 6.976, 22.701], [6.167, 1.729, 22.992], [5.529, 1.75, 20.821], [5.43, 9.49, 14.645], [3.506, 6.975, 24.093], [3.503, 3.476, 24.092], [10.155, 10.448, 20.322], [10.0, 6.975, 22.501], [4.803, 8.726, 24.464], [6.73, 6.824, 19.07], [2.36, 5.226, 24.513], [8.275, 3.118, 19.774], [2.784, 0.408, 19.307], [8.759, 6.976, 24.092], [7.613, 8.732, 24.518], [8.245, 0.408, 20.315], [4.529, 3.634, 20.304], [6.068, 5.116, 20.9], [4.752, 6.976, 22.508], [10.055, 5.224, 24.458], [4.752, 3.476, 22.509], [2.032, 3.478, 22.696], [10.055, 8.721, 24.46], [3.063, 8.331, 16.202], [0.717, 8.904, 20.938], [3.789, 8.447, 20.113], [0.59, 1.801, 20.716], [8.647, 2.115, 15.828], [0.949, 5.078, 20.93], [7.281, 6.98, 22.708], [7.028, 1.473, 19.279], [7.331, 4.765, 19.105], [0.035, 0.456, 18.379], [7.768, 4.855, 17.207], [4.748, 6.797, 12.454], [8.522, 5.821, 14.696], [4.38, 0.111, 16.552], [6.262, 4.591, 13.189], [0.228, 5.024, 12.744], [0.211, 5.415, 14.794], [3.115, 3.018, 19.132], [4.224, 7.847, 14.294], [3.649, 4.887, 16.981], [10.43, 2.939, 15.22], [6.974, 0.166, 13.114], [8.932, 5.682, 20.051], [1.473, 7.039, 19.475], [0.529, 9.884, 13.598], [2.092, 1.85, 16.426], [5.602, 0.058, 18.813], [1.23, 7.394, 14.53], [7.899, 1.144, 17.461], [2.0, 1.907, 13.692]]}, "structure_after_r2SCAN": {"cell_angstrom": [10.5, 10.5, 30.0], "elements": "Si O Si Si Si O O O O Si O O Si O O O O O Si O O Si O O Si Si O Si O Si O O O O Si O O Si O Si O O O Si Si O Si Si Si O Si O O O Si O O O O O O O O Si O O O O O Si O O Hf O Hf O O O O O O Hf O O O Hf Hf O Hf O O Hf Hf Hf O O Hf O Hf O O Hf Hf Hf O Hf O O O Hf O O Hf Hf Hf O O O O O O Hf O O Hf O O O O O O O O O O Hf O O Hf Hf O O O O Ba Ba O Eu O Eu Ba O Ba O Ba Ba O O O O O", "tags": "00001001110001000001110011011001110110111000011011000011100110111100100022121212221221212222211121112112212222112212212112211122222111111211111111111111111111111", "positions_angstrom": [[8.664, 9.329, 6.475], [10.185, 8.838, 6.414], [7.684, 6.596, 6.328], [7.259, 2.282, 8.754], [9.246, 8.206, 11.267], [2.057, 10.131, 6.396], [5.978, 1.662, 7.96], [2.408, 5.918, 11.511], [2.929, 8.955, 12.658], [2.758, 2.387, 9.376], [9.453, 3.037, 5.481], [3.985, 9.291, 7.871], [4.941, 5.082, 6.501], [0.14, 0.833, 9.225], [10.035, 4.465, 7.73], [1.264, 8.725, 8.46], [8.048, 9.364, 7.995], [1.68, 3.224, 8.528], [7.469, 8.053, 8.795], [9.14, 0.424, 15.269], [3.657, 7.321, 9.819], [1.565, 2.84, 15.056], [6.226, 5.941, 5.985], [8.746, 0.332, 5.865], [5.21, 4.297, 9.38], [3.913, 6.384, 11.152], [8.416, 2.32, 7.639], [9.433, 0.81, 10.393], [4.211, 3.066, 9.378], [5.539, 1.998, 6.415], [4.389, 0.881, 6.144], [1.018, 6.495, 16.876], [9.871, 9.51, 10.343], [7.947, 1.282, 9.873], [3.386, 0.126, 7.186], [2.32, 2.342, 10.948], [0.418, 4.935, 10.124], [2.026, 5.938, 6.349], [8.831, 8.768, 12.666], [3.403, 9.912, 11.5], [6.739, 3.67, 9.418], [6.88, 1.986, 5.492], [7.811, 8.13, 5.727], [4.512, 8.522, 9.173], [0.859, 4.606, 8.644], [9.613, 1.118, 11.903], [3.126, 2.255, 12.421], [1.22, 8.806, 6.838], [0.787, 5.791, 11.452], [4.957, 5.191, 10.671], [9.922, 4.499, 6.102], [8.8, 5.603, 5.706], [1.813, 5.718, 7.95], [5.887, 7.891, 8.654], [1.44, 7.859, 16.106], [4.184, 3.344, 12.797], [3.886, 0.806, 12.178], [4.932, 5.23, 8.105], [3.539, 5.602, 5.883], [2.019, 10.056, 10.6], [2.119, 4.336, 15.064], [0.9, 5.006, 5.585], [4.626, 9.565, 10.442], [0.846, 9.862, 9.556], [7.964, 7.868, 10.313], [0.036, 7.246, 11.178], [4.967, 3.49, 6.191], [1.839, 7.519, 6.096], [0.397, 9.08, 16.419], [8.409, 1.913, 6.068], [7.998, 6.759, 7.943], [3.024, 1.074, 8.429], [6.073, 5.477, 22.853], [7.185, 3.727, 22.562], [4.329, 10.6, 20.186], [9.906, 10.725, 22.365], [3.806, 5.809, 19.53], [7.515, 1.978, 24.376], [0.293, 3.637, 18.406], [4.706, 1.974, 24.328], [9.905, 3.72, 22.36], [3.409, 10.724, 23.951], [9.095, 8.942, 19.071], [1.936, 10.724, 22.559], [7.186, 10.729, 22.563], [9.196, 9.891, 17.072], [0.821, 1.974, 22.842], [7.966, 8.496, 16.498], [0.823, 8.974, 22.844], [2.264, 8.975, 24.374], [2.264, 1.977, 24.367], [8.661, 3.724, 23.949], [0.823, 5.473, 22.842], [10.083, 3.96, 20.2], [5.74, 3.654, 18.647], [7.248, 2.49, 14.475], [6.074, 8.978, 22.851], [5.473, 6.29, 15.375], [8.093, 7.765, 20.234], [6.351, 8.783, 20.804], [4.657, 10.727, 22.368], [4.98, 7.234, 20.246], [7.302, 6.693, 15.99], [8.66, 10.727, 23.951], [7.517, 5.475, 24.378], [1.517, 2.074, 18.432], [9.958, 1.975, 24.321], [4.707, 5.476, 24.327], [1.935, 7.224, 22.56], [6.07, 1.978, 22.852], [5.48, 1.997, 20.692], [5.262, 9.492, 14.668], [3.409, 7.223, 23.952], [3.407, 3.724, 23.951], [10.06, 10.685, 20.207], [9.904, 7.223, 22.361], [4.707, 8.974, 24.324], [6.645, 7.063, 18.95], [2.264, 5.474, 24.373], [8.182, 3.372, 19.642], [2.796, 0.661, 19.192], [8.663, 7.225, 23.952], [7.517, 8.981, 24.378], [8.165, 0.677, 20.185], [4.463, 3.88, 20.201], [5.99, 5.364, 20.775], [4.656, 7.225, 22.368], [9.959, 5.472, 24.317], [4.656, 3.725, 22.369], [1.936, 3.726, 22.556], [9.959, 8.97, 24.32], [2.985, 8.262, 16.421], [0.629, 9.147, 20.811], [3.742, 8.702, 19.977], [0.509, 2.037, 20.577], [8.627, 2.243, 15.717], [0.841, 5.315, 20.804], [7.185, 7.228, 22.568], [6.968, 1.729, 19.146], [7.247, 5.014, 18.989], [0.022, 0.625, 18.273], [7.757, 5.126, 17.116], [4.767, 6.892, 12.396], [8.385, 6.038, 14.578], [4.161, 0.135, 16.552], [6.281, 4.678, 13.167], [0.194, 5.115, 12.734], [0.093, 5.53, 14.828], [3.012, 3.286, 19.08], [4.006, 7.823, 14.279], [3.55, 5.104, 16.961], [10.417, 3.043, 15.157], [6.956, 0.098, 13.255], [8.823, 5.921, 19.963], [1.415, 7.277, 19.405], [0.501, 9.985, 13.578], [2.06, 2.018, 16.409], [5.563, 0.311, 18.685], [1.357, 7.496, 14.512], [7.919, 1.336, 17.377], [2.012, 2.0, 13.681]]}, "run_times": ["melt and quench of 2 cells with the learned potential PET-MAD, 64 runs (161 atoms): 1,944 to 5,264 s each on 4 vCPUs (AMD EPYC, Intel Xeon).", "r²SCAN relaxation in VASP, 128 runs (161 atoms): 1,142 to 6,429 s each on 16 vCPUs (AMD EPYC, Intel Xeon).", "HSE06 single point in VASP, 4 runs (161 atoms): 1,401 to 2,580 s each on 16 vCPUs (AMD EPYC)."]}